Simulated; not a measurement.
{"formula": "Ca5Ge2N6", "space_group": "C2/c", "property": "large polarons", "method": {"name": "r²SCAN, by Fröhlich's model and Feynman's solution of it, from the band masses, the Born charges and the vibrations at Γ", "program": "dft", "known_error": "In our tests on six simple semiconductors and halides, the electrons' coupling lay within 20% of the value that follows from measurements in five (listed by Devreese, arXiv:cond-mat/0004497) and was half of it in CuCl (whose measured phonon we took from memory), and holes, edges of d or f bands and compounds of Pb, Bi or Po weren't tested."}, "notes": ["Masses are in electron masses, at the polar phonons' energy from each band edge, and α is the Fröhlich coupling. The model leaves out short-range forces, which can trap a carrier whatever its α.", "Here k is in the reciprocal vectors of the cell that is given.", "The remaining notes are on the crystal's structure and ground state.", "The gap in r²SCAN is typically 20 to 30% too narrow, by our tests."], "values": {"electron_frohlich_coupling": 1.41, "electron_polaron_binding_meV": 74, "electron_polaron_mass_m_e": 0.43, "hole_frohlich_coupling": 3.63, "hole_polaron_binding_meV": 197, "hole_polaron_mass_m_e": 5.5, "mean_longitudinal_polar_phonon_meV": 51}, "structure": {"cell": {"a": 10.171, "b": 6.001, "c": 12.987, "beta": 99.45}, "sites": [["Ca", "4e", 0, 0.1219, 0.25], ["Ca", "8f", 0.0753, 0.2466, 0.0055], ["Ca", "8f", 0.1513, 0.4084, 0.7157], ["Ge", "8f", 0.2199, 0.3731, 0.4201], ["N", "8f", 0.0495, 0.4587, 0.3707], ["N", "8f", 0.1522, 0.0286, 0.6553], ["N", "8f", 0.2284, 0.0482, 0.4363]], "relaxed_in": "r²SCAN", "starting_structure": "a calculated one from the Materials Project"}, "ground_state": {"method": "r²SCAN", "program": "dft", "energy_above_hull_meV_per_atom": 14, "magnetic_order": "none"}, "notes_on_the_results": {"notes": ["ε∞ is 5.12 and ε₀ is 20.6, and 1/ε∞ − 1/ε₀, as a mean over directions, is 0.145. The longitudinal polar modes that screen most lie between 16 and 97 meV. One mean stands for them only roughly.", "Electrons, at Γ: the conductivity mass is 0.33, and α uses ⟨√m⟩² = 0.32. Summed over the polar modes, α is 1.41, and with a mean phonon of 51 meV the length √(ħ/2mω) is 15.2 Å. The polaron is bound by 73.6 meV, and its mass is 0.43.", "Holes, at the zone-boundary point k = (1, 0, 0): the conductivity mass is 1.7, and α uses ⟨√m⟩² = 2.2. Summed over the polar modes, α is 3.63, and with a mean phonon of 52 meV the length √(ħ/2mω) is 5.8 Å. The polaron is bound by 197 meV, and its mass is 5.5. With the band's anisotropy, the coupling adds to the polaron's mass, to first order, as α = 4.95 would in a round band. By direction and band, the masses run from about 0.70 to 12 or more, so one mass stands for them only roughly. So heavy a carrier, with so short a length, may really be a small polaron, which this model doesn't describe. The band is no ellipsoid, and by a rough estimate its warping could change the polaron's mass by a tenth to a fifth.", "Each band within 0.12 eV of an edge is calculated out to 0.4 Å⁻¹ from it, and interpolated smoothly between the calculated directions. The conductivity mass is from the carriers' mean squared speed in those bands, by Boltzmann's weights. Their kT is set to two fifths of the phonons' energy, so that a parabolic band's current would be carried at that energy.", "For the coupling and the range of masses, a band is taken as a parabola in each direction, which understates α and the polaron's mass where it flattens further out. Where it doesn't reach the phonons' energy, the parabola is fitted where it comes nearest to that, and is rough. In the coupling, a split-off band counts by its Boltzmann factor at 300 K, or is left out if it's over 0.04 eV away and flat in some direction. A polaron's mass is the conductivity mass times the factor that Feynman's whole solution gives for the ellipsoid that best fits its band.", "The remaining notes are on the crystal's structure and ground state.", "The crystal lies 14 meV per atom above another structure of this formula, one built by analogy with a form of Ca₅Si₂N₆, in space group C2/m."]}, "run_times": {"this_property": ["r²SCAN DFPT Γ-point phonons, permittivity and Born charges with their ground state (26 atoms, 50 k-points, further k-points of its own for the field's response): 88 s on 16 vCPUs (AMD EPYC).", "r²SCAN single point with band energies, 2 runs (26 atoms, 24 k-points, bands at 105 k-points): 26 to 29 s each on 16 vCPUs (Intel Xeon).", "r²SCAN single point with band energies (26 atoms, 24 k-points, bands at 169 k-points): 83 s on 4 vCPUs (Intel Xeon).", "Together these used 44 vCPU-minutes."]}}